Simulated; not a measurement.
{"formula": "Ge2As2Te5", "space_group": "P-3m1", "property": "Seebeck coefficient against doping and temperature", "of": {"carriers": "electrons"}, "method": {"name": "Boltzmann equation at a constant relaxation time, on HSE06's bands with spin–orbit coupling, as our own script fitted them to its levels and r²SCAN's", "program": "The DFT code and BoltzTraP2 26.3.1", "known_error": "In our tests on 16 doped crystals with gaps under 1 eV in r²SCAN, it missed 66 measured coefficients by 20 μV/K in the median, and nine in ten by under 70. Our checks add no k-points between the lines that a note describes, so a value can occasionally be off by several times what they show, above all where many bands cross near an edge, as in a supercell."}, "notes": ["Each mass is that of one parabolic band with as many electrons and the same conductivity or Seebeck coefficient. Those are of the electrons alone, and count the undoped crystal's own among them.", "The values without an axis are for grains of all orientations side by side.", "While one sign of carrier conducts, the coefficient depends on how the relaxation time changes with energy, and not on its length. The second set of values has scattering in proportion to the density of states, which in doped crystals missed measurements by more, nearly always falling short, and sometimes had the wrong sign.", "Doping only moves the Fermi level in the static crystal's bands, which is crude at 10²¹ per cm³. Phonon drag and polarons are left out, and whether the crystal can be so doped or so heated isn't calculated.", "The remaining notes are on the crystal's structure and ground state.", "The ground state's two gaps alone don't show whether spin–orbit coupling has inverted the bands.", "With spin–orbit coupling a gap in r²SCAN+rVV10 is usually too narrow, unless the bands are inverted, so it needn't be nearer the real one than the gap without."], "caution": "Some of these results are doubtful; see the notes after them.", "structure": {"cell": {"a": 4.117, "c": 16.741}, "sites": [["Ge", "2d", "1/3", "2/3", 0.1053], ["As", "2c", 0, 0, 0.3181], ["Te", "1a", 0, 0, 0], ["Te", "2d", "1/3", "2/3", 0.4101], ["Te", "2d", "1/3", "2/3", 0.7925]], "relaxed_in": "r²SCAN+rVV10", "starting_structure": "a calculated one from the Materials Project"}, "values": {"net_doping_per_cm3": [1e+18, 1e+19, 1e+20, 1e+21], "seebeck_coefficient_microvolt_per_K": {"300 K": [-460, -270, -108, -58], "600 K": [-151, -355, -202, -103], "900 K": [-61, -164, -265, -137]}, "seebeck_coefficient_with_scattering_by_density_of_states_microvolt_per_K": {"300 K": [-349, -175, -72, -2], "600 K": [-208, -276, -124, -11], "900 K": [-116, -170, -165, -35]}, "seebeck_coefficient_by_axis_microvolt_per_K": {"a": {"300 K": [-460, -269, -106, -52], "600 K": [-202, -354, -195, -93], "900 K": [-94, -188, -255, -125]}, "c": {"300 K": [-469, -280, -132, -81], "600 K": [118, -360, -257, -143], "900 K": [77, -52, -322, -183]}}, "conductivity_over_relaxation_time_1e18_per_ohm_m_s": {"300 K": [0.16, 1.5, 13, 110], "600 K": [0.42, 1.3, 12, 100], "900 K": [2.7, 3.0, 11, 94]}, "conductivity_over_relaxation_time_by_axis_1e18_per_ohm_m_s": {"a": {"300 K": [0.22, 2.1, 17, 140], "600 K": [0.53, 1.8, 16, 120], "900 K": [3.3, 3.7, 15, 110]}, "c": {"300 K": [0.038, 0.37, 3.3, 58], "600 K": [0.2, 0.42, 4.0, 59], "900 K": [1.6, 1.6, 4.9, 59]}}, "undoped_seebeck_coefficient_microvolt_per_K": {"300 K": 12, "600 K": -17, "900 K": -47}, "undoped_seebeck_coefficient_with_scattering_by_density_of_states_microvolt_per_K": {"300 K": -72, "600 K": -123, "900 K": -108}, "undoped_seebeck_coefficient_by_axis_microvolt_per_K": {"a": {"300 K": -122, "600 K": -79, "900 K": -82}, "c": {"300 K": 536, "600 K": 250, "900 K": 91}}, "undoped_conductivity_over_relaxation_time_1e18_per_ohm_m_s": {"300 K": 0.0027, "600 K": 0.39, "900 K": 2.7}, "undoped_conductivity_over_relaxation_time_by_axis_1e18_per_ohm_m_s": {"a": {"300 K": 0.0033, "600 K": 0.48, "900 K": 3.2}, "c": {"300 K": 0.0017, "600 K": 0.22, "900 K": 1.6}}, "undoped_carriers_of_each_sign_per_cm3": {"300 K": 8700000000000000.0, "600 K": 1.6e+18, "900 K": 1.3e+19}, "fermi_level_above_the_conduction_band_bottom_eV": {"300 K": [-0.06, 0.01, 0.1, 0.32], "600 K": [-0.15, -0.07, 0.07, 0.3], "900 K": [-0.16, -0.13, 0.01, 0.26]}, "conductivity_mass_in_electron_masses": {"300 K": [0.18, 0.18, 0.22, 0.26], "600 K": [0.22, 0.22, 0.23, 0.27], "900 K": [0.25, 0.25, 0.26, 0.3]}, "seebeck_mass_in_electron_masses": {"300 K": [0.77, 0.8, 0.85, 1.9], "600 K": [0.95, 0.96, 1.1, 1.9], "900 K": [1.2, 1.2, 1.3, 1.8]}, "highest_power_factor_over_relaxation_time_1e10_W_per_m_K2_s": {"300 K": 36, "600 K": 110, "900 K": 180}, "doping_at_that_power_factor_per_cm3": {"300 K": 1e+21, "600 K": 1e+21, "900 K": 1e+21}, "seebeck_coefficient_at_that_power_factor_microvolt_per_K": {"300 K": -58, "600 K": -103, "900 K": -137}, "with_a_coefficient_of_at_least_100_microvolt_per_K": {"highest_power_factor_over_relaxation_time_1e10_W_per_m_K2_s": {"300 K": 16}, "doping_at_that_power_factor_per_cm3": {"300 K": 5e+19}, "seebeck_coefficient_at_that_power_factor_microvolt_per_K": {"300 K": -150}}, "gap_of_these_bands_eV": 0.37}, "ground_state": {"method": "r²SCAN+rVV10", "program": "dft", "energy_above_hull_meV_per_atom": 30, "magnetic_order": "none"}, "notes_on_the_results": {"notes": ["The bands are r²SCAN's, corrected by a fit to HSE06's own levels at 46 k-points. Near the edges the fit misses a point that is left out of it by about 10 meV, on average.", "The bands have a gap of 0.37 eV, against a gap of 0.17 eV in r²SCAN with spin–orbit coupling. HSE06 was made self-consistent on a thin k-mesh, which can widen a narrow gap by about 0.05 eV.", "The sums count the calculated bands' states within 1.2 eV of the band edges, with BoltzTraP2's limit on the Fermi function's argument (fd._FD_XMAX) set to 60. For the second set, our script finds the mean squared velocity at each energy in bins of 0.005 meV, on up to eight randomly shifted k-meshes.", "BoltzTraP2 interpolated the bands from 4,579 k-points that symmetry leaves distinct, and misses further points near the edges by about 1 meV. The crystal's lattice planes lie up to 16.7 Å apart, so each k-point near a band edge was put on a line of 16 across the zone, at right angles to those planes. As a check, the sums were repeated with lines of half as many, and with a Fourier series that is smoother from one line to the next, each time with other random shifts. That changes the given tables of Seebeck coefficients and conductivities by 2% or less, with a coefficient's size taken as at least 86 μV/K and at most 500.", "The undoped crystal's own electrons and holes change the coefficient by 10 μV/K or more up to 10¹⁹ per cm³ at 600 K and up to 10²⁰ at 900 K, and the second set's often at heavier doping and lower temperature too. Those values hang on the gap, and on giving electrons and holes the same relaxation time.", "The undoped values hang on the gap, and the coefficient above all on the assumption that electrons and holes have the same relaxation time. At 300 K the two sets disagree even in its sign, so the bands alone don't settle it. At 300 K they hold only for a perfect crystal, since a real one's defects can outnumber so few carriers.", "The highest power factor is sought among the dopings of 10¹⁷ to 10²¹ per cm³ that give the coefficient the carriers' own sign, and leave the Fermi level within 0.5 eV of the gap. At 300, 600 and 900 K it is still rising at one of those limits. At 300 K its coefficient is under 100 μV/K in size, so the carriers' own conduction of heat would leave a poor thermoelectric.", "The remaining notes are on the crystal's structure and ground state.", "In r²SCAN+rVV10, a gap as narrow as this crystal's is often half the real one, or less."]}, "run_times": {"this_property": ["r²SCAN single point, 2 runs (9 atoms): 9 s (225 k-points) and 11 s (72 k-points) on 4 vCPUs (AMD EPYC).", "r²SCAN single point with band energies, 2 runs (9 atoms, 144 k-points): 7 s (bands at 96 k-points) and 14 s (bands at 101 k-points) on 16 vCPUs.", "r²SCAN single point with band energies, 2 runs (9 atoms, 144 k-points, bands at 36 k-points): 12 to 14 s each on 4 vCPUs (AMD EPYC).", "r²SCAN+SOC single point with band energies, 50 runs (9 atoms, 98 k-points): from 26 s (bands at 4 k-points) to 6.6 min (bands at 103 k-points) on 16 vCPUs, summing to 2.9 h.", "Gaussian-process model of a hybrid's correction to the bands, 4 runs: 2 s each on 4 vCPUs (AMD EPYC), summing to 8 s.", "HSE06+SOC single point with band energies, 3 runs (9 atoms, 16 k-points, light settings): from 8.0 min (bands at 12 k-points) to 11 min (bands at 18 k-points) on 16 vCPUs (AMD EPYC), summing to 28 min.", "BoltzTraP2, band interpolation and Boltzmann transport (9 atoms, 10 bands, 4,579 irreducible k-points): 3.1 min on 16 vCPUs (Intel Xeon).", "BoltzTraP2, band interpolation and Boltzmann transport, 2 runs (9 atoms, 10 bands): 2.4 min (2,303 irreducible k-points) and 3.6 min (4,579 irreducible k-points) on 4 vCPUs.", "Together these used 55 vCPU-hours."]}}